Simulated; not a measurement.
{"formula": "CoInTeO6", "space_group": "P312", "property": "dielectric response", "method": {"name": "r²SCAN+U (U = 2.3 eV on Co) perturbation theory, at 0 K", "program": "dft", "known_error": "In our tests against measurements, in r²SCAN without a U, electronic permittivities under 5, in transition metals' compounds, were typically 10% off (4 crystals), and static ones under 20 were 4% off (85, mostly measured at room temperature)."}, "notes": ["The indices and the reflectance, at normal incidence, hold well below the gap and above the vibrations, and the polarisability is by Clausius and Mossotti's relation. A single permittivity is a mean over directions, and the single index and the reflectance follow from the mean electronic permittivity. The principal indices are listed lowest first, and the birefringence is their spread.", "Tensors have x along a and y in the plane of a and b, and a Born tensor is that of the atom at its site's listed position, with a row for each direction of the field.", "The listed frequencies are harmonic, at Γ and transverse, with each degenerate set given once. Stability away from Γ wasn't calculated.", "The static permittivity is for a cell that keeps its shape, so it leaves out any part from a piezoelectric strain.", "The values leave out spin–orbit coupling.", "The remaining notes are on the crystal's structure and ground state.", "In a compound of low-spin Fe, Co or Ni without moments, the gap in r²SCAN+U can be too wide as well as too narrow."], "caution": "Some of these results are doubtful; see the notes after them.", "structure": {"cell": {"a": 4.982, "c": 4.623}, "sites": [["Co", "1a", 0, 0, 0], ["In", "1d", "1/3", "2/3", 0.5], ["Te", "1e", "2/3", "1/3", 0], ["O", "6l", 0.3301, 0.0239, 0.7729]], "relaxed_in": "r²SCAN+U (U = 2.3 eV on Co)", "starting_structure": "a guess, made by putting other elements into another crystal's structure, and relaxing or resizing it with learned potentials"}, "values": {"static_permittivity": 10.7, "electronic_permittivity": 4.72, "ionic_permittivity": 5.96, "refractive_index": 2.17, "principal_refractive_indices": [2.011, 2.249, 2.249], "birefringence": 0.238, "reflectance_below_the_gap": 0.137, "electronic_polarisability_Å3_per_formula_unit": 13.1, "static_permittivity_tensor": [[10.7, 0, 0], [0, 10.7, 0], [0, 0, 10.7]], "electronic_permittivity_tensor": [[5.06, 0, 0], [0, 5.06, 0], [0, 0, 4.04]], "born_charges_e": [{"site": "Co", "mean": 2.13, "tensor": [[2.53, 0, 0], [0, 2.53, 0], [0, 0, 1.33]]}, {"site": "In", "mean": 3.93, "tensor": [[3.7, 0, 0], [0, 3.7, 0], [0, 0, 4.4]]}, {"site": "Te", "mean": 5.02, "tensor": [[5.7, 0, 0], [0, 5.7, 0], [0, 0, 3.67]]}, {"site": "O", "mean": -1.85, "tensor": [[-2.21, -0.23, 0.45], [-0.15, -1.77, -0.5], [0.31, -0.56, -1.56]]}], "infrared_active_frequencies_cm-1": [158, 184, 224, 288, 332, 342, 397, 533, 560, 571, 640, 644, 692], "permittivity_that_each_adds": [1.71, 1.08, 0.03, 0.21, 0.04, 0.64, 0.03, 1.45, 0.05, 0.08, 0.12, 0.37, 0.16], "other_optical_frequencies_cm-1": [411, 611, 734], "highest_polar_longitudinal_frequency_cm-1": 742}, "ground_state": {"method": "r²SCAN+U", "program": "dft", "energy_above_hull_meV_per_atom": 0, "magnetic_order": "none"}, "notes_on_the_results": {"notes": ["The k-mesh may be coarse for the vibrations. It wasn't refined further, since a small error in their forces would change the static permittivity by under 4%.", "Of the 5.96 that the ions add to the mean permittivity, 1.71 comes from the vibration at 158 cm⁻¹ (kinetic energy 51% In, 37% O and 11% Co), 1.45 from that at 533 cm⁻¹ (74% O and 24% Co) and 1.08 from that at 184 cm⁻¹ (70% In and 15% Te). The polar vibrations' mean frequency, weighted by what each adds and taken over inverse squares, is 226 cm⁻¹.", "The lowest optical vibration's kinetic energy is 51% In, 37% O and 11% Co, and the highest one's 100% O."]}, "run_times": {"this_property": ["r²SCAN+U DFPT Γ-point phonons, permittivity and Born charges with their ground state (9 atoms, 150 k-points, further k-points of its own for the field's response): 30 s on 16 vCPUs (AMD EPYC)."]}}